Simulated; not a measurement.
{"formula": "Ti2GeC", "space_group": "P6_3/mmc", "property": "relaxed structure and ground state", "method": {"name": "revPBE", "program": "dft", "in_general": "The crystal is relaxed with density functional theory in a plane-wave PAW code, using revPBE, a GGA functional, with spin. DFT starts from a learned potential's guess (PET-MAD or PET-OMat) where that lies near the starting structure, and from the starting structure too where the guess goes far. A few collinear magnetic orders are tried wherever a moment survives, and the relaxation keeps the starting symmetry unless such an order lowers it. All this is at 0 K, for perfectly ordered crystals, without zero-point energy, spin–orbit coupling, a Hubbard U or long-range dispersion forces."}, "values": {"volume_Å3_per_atom": 13.65, "density_g_per_cm3": 5.49, "formation_energy_eV_per_atom": -0.789, "band_gap_eV": 0.0, "magnetic_order": "none"}, "structure": {"cell": {"a": 3.103, "c": 13.093}, "sites": [["Ti", "4f", "1/3", "2/3", 0.5885], ["Ge", "2c", "1/3", "2/3", 0.25], ["C", "2a", 0, 0, 0]], "relaxed_in": "revPBE", "starting_structure": "a calculated one from the Materials Project", "before_relaxation": {"space_group": "P6_3/mmc", "cell": {"a": 3.087, "c": 12.916}, "sites": [["Ti", "4f", "1/3", "2/3", 0.5893], ["Ge", "2c", "1/3", "2/3", 0.25], ["C", "2a", 0, 0, 0]]}}, "notes_on_the_results": {"notes": ["Relaxed Ti₂GeC: space group P6_3/mmc, 8 atoms in the primitive cell, 13.65 Å³ per atom, 5.49 g/cm³", "Neighbours: Ti has 3 C at 2.13 Å, 3 Ge at 2.77 Å and 9 Ti (3 at 2.93 and 6 at 3.10 Å). Ge has 6 Ti at 2.77 Å and 6 Ge at 3.10 Å [anticuboctahedron]. C has 6 Ti at 2.13 Å [CTi₆ octahedron, angles 87 to 93°].", "Formation energy: −0.789 eV per atom, from hcp Ti (space group P6_3/mmc), Ge (space group Fd-3m) and graphite (space group P6_3/mmc).", "Magnetism: no moments. No lower state came from starting with parallel spins.", "Band gap (revPBE): none, so it is a metal. The density of states at the Fermi level, averaged over about 0.1 eV, is 0.43 per eV per atom."]}, "run_times": {"this_calculation": ["revPBE single point, 5 runs (8 atoms): from 6 s (128 k-points, spin-polarised) to 8 s (363 k-points, spin-polarised, light settings) on 4 vCPUs (AMD EPYC), summing to 36 s.", "revPBE relaxation, 2 runs (8 atoms): 8 s (432 k-points, 6 steps) and 20 s (1,024 k-points, 5 steps) on 4 vCPUs (AMD EPYC).", "revPBE single point with band energies (8 atoms, 507 k-points, bands at 164 k-points): 9 s on 4 vCPUs (AMD EPYC).", "Together these used 4.9 vCPU-minutes."]}}